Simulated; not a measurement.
{"formula": "CaAg5", "space_group": "F-43m", "property": "electric field gradients and quadrupole couplings", "method": {"name": "r²SCAN", "program": "dft", "known_error": "In our tests on 74 crystals, 83 quadrupole couplings of various elements lay typically 10% from the measured ones, and within 25% four times in five, though small ones can be far off."}, "notes": ["The gradients are for atoms at rest. Vzz is the tensor's principal value of largest size. A site's number counts its element's sites in the structure's order."], "values": {"sites": {"Ca": {"Vzz_1e21_V_per_m2": 0.0}, "Ag1": {"Vzz_1e21_V_per_m2": 0.0}, "Ag2": {"Vzz_1e21_V_per_m2": -10.5, "asymmetry": 0.0, "Vzz_axis": "along ⟨111⟩"}}}, "structure": {"cell": {"a": 7.818}, "sites": [["Ca", "4a", 0, 0, 0], ["Ag", "4c", 0.25, 0.25, 0.25], ["Ag", "16e", 0.6246, 0.6246, 0.6246]], "relaxed_in": "r²SCAN", "starting_structure": "a calculated one from the Open Quantum Materials Database"}, "ground_state": {"method": "r²SCAN", "program": "dft", "energy_above_hull_meV_per_atom": 12, "magnetic_order": "none"}, "notes_on_the_results": {"notes": ["By Löwdin's projections, Ag2's d orbitals hold 9.85 electrons, and dxy + dx²−y² − (dxz + dyz)/2 − dz² is +0.01, with z along the axis of Vzz. These counts move charge from anions to cations, so they compare only between sites with like neighbours, and to about 0.03 electron. A positive imbalance makes Vzz more positive, but uneven p orbitals, which aren't counted, often outweigh it."]}, "run_times": {"this_property": ["r²SCAN single point with electric field gradients, 2 runs (6 atoms): 15 s (12×12×12 k-mesh) and 25 s (15×15×15 k-mesh) on 4 vCPUs (AMD EPYC).", "r²SCAN single point (6 atoms, 9×9×9 k-mesh): 12 s on 4 vCPUs (AMD EPYC).", "Together these used 3.5 vCPU-minutes."]}}